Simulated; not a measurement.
{"formula": "YSc5N6", "space_group": "C2/m", "property": "point defect", "of": {"defect": "interstitial Sc"}, "method": {"name": "r²SCAN supercell at one k-point, searched from several starting structures in PBEsol, relaxed in VASP, given its energies by single points in our DFT code, corrected for its size, and set against HSE06's band edges", "program": "VASP 6.6.1 for the supercells' structures, with our DFT code for their energies, our DFT code for the band edges and the permittivity, and pydefect 0.10.1 for the correction", "known_error": "This sort of defect wasn't checked systematically, but donors' levels deeper than 0.1 eV were 0.4 eV from measured ones on average, and anion vacancies' 0.6 eV; formation energies were 0.5 eV off for Schottky and Frenkel pairs, nearly all in halides, and a like calculation of neutral oxygen vacancies was 0.8 eV off. All those tests but the oxygen vacancies' had VASP's energies for the supercells, and not our DFT code's. The cells weren't relaxed again in our DFT code, which would usually change the energies only slightly."}, "notes": ["Charges from +3 to +1 were calculated, in a supercell of 72 atoms whose images lie 9.7 Å apart. There, at one mean-value k-point, away from Γ, VASP relaxed six defect structures with PBEsol, and then, with r²SCAN, the best at each charge that the defect held. A relaxation stops, often at its first step in the second functional, once it is predicted to gain under 4 meV more in the first or 8 meV in the second, and that gain is counted. One that runs out of steps may have up to 50 meV left. The size correction (after Kumagai and Oba) uses a static permittivity of 61 to 68 by axis.", "N₂ is taken as no richer than at 1000 K and 1 bar, and all else is at 0 K.", "Only its likeliest places were calculated, so a lower one may have been missed. Only the nearest neighbours are listed, so longer bonds may be left out."], "caution": "Some of these results are doubtful; see the notes after them.", "structure": {"cell": {"a": 5.6, "b": 9.701, "c": 5.595, "beta": 109.46}, "sites": [["Y", "2a", 0, 0, 0], ["Sc", "2d", 0, 0.5, 0.5], ["Sc", "4g", 0, 0.3337, 0], ["Sc", "4h", 0, 0.1689, 0.5], ["N", "4i", 0.2582, 0, 0.7446], ["N", "8j", 0.2434, 0.3284, 0.7453]], "relaxed_in": "r²SCAN", "starting_structure": "a calculated one from the Alexandria database"}, "values": {"host_band_gap_eV": 0.95, "stable_charges": [3, 2, 1, 0], "further_charges_may_be_stable": true, "transition_levels": [{"charges": "+3/+2", "above_valence_band_eV": 0.95, "below_conduction_band_eV": 0.01, "kind": "shallow donor"}, {"charges": "+2/+1", "above_valence_band_eV": 0.95, "below_conduction_band_eV": 0.0, "kind": "shallow donor"}, {"charges": "+1/0", "above_valence_band_eV": 0.95, "below_conduction_band_eV": 0.0, "kind": "shallow donor"}], "formation_energy_with_fermi_level_at_valence_band_top_eV": {"+3": 2.12, "+2": 3.07, "+1": 4.02, "0": 4.98}, "formation_energy_with_fermi_level_in_mid_gap_eV": 3.56, "growth_for_these_energies": {"favours_the_defect": "most", "chemical_potentials_from_elements_at_0_K_eV": {"Sc": -0.44}, "in_equilibrium_with": ["the phases into which the crystal would decompose, in its place", "elemental Y", "solid ScN from the Materials Project", "solid YN from the Materials Project"]}, "opposite_growth": {"chemical_potentials_from_elements_at_0_K_eV": {"Sc": -3.33}, "in_equilibrium_with": ["the phases into which the crystal would decompose, in its place", "N₂ gas at 1000 K and 1 bar", "solid ScN from the Materials Project"], "adds_to_formation_energy_eV": 2.89}}, "ground_state": {"method": "r²SCAN", "program": "our DFT code", "energy_above_hull_meV_per_atom": 39, "magnetic_order": "none"}, "notes_on_the_results": {"notes": ["Aligned by the mean electrostatic potential, HSE06's valence-band top lies 0.40 eV below r²SCAN's, and its conduction-band bottom 0.18 eV above r²SCAN's, whose gap is 0.37 eV with the supercell's settings. Unless it is said below, a deep level stays put while those edges move, so its depth changes by that edge's shift.", "The formation energies and levels are from single points in our DFT code with r²SCAN, at the same k-point, on the structures that VASP relaxed: the perfect cell's and the defect's at a charge of +3. The elements' energies are our DFT code's too, as the chemical potentials are. The structures, the spins, the orbitals that decide which states count and the band masses are VASP's. So are r²SCAN's own gap and band edges above.", "The level (+3/+2) is shallow: no deeper state of its electron was found by a search that began in PBEsol, and a hydrogen-like model with a calculated band mass of 0.25 free-electron masses binds it by under 0.01 eV. The level (+2/+1) is shallow: no deeper state of its electron was found by a search that began in PBEsol, and a hydrogen-like model with a calculated band mass of 0.25 free-electron masses binds it by under 0.01 eV. The level (+1/0) is shallow: no supercell had that charge, and a hydrogen-like model with a calculated band mass of 0.25 free-electron masses binds it by under 0.01 eV.", "At a charge of +3, it has 4 N at 1.99 to 2.01 Å and 4 Sc at 2.38 to 2.43 Å.", "These energies put the crystal 39 meV per atom above its competing phases of other formulas, so it is taken as level with them, which narrows the chemical potentials' range or fixes them. From its element at 0 K, whatever else that would form, it costs 0.44 eV less.", "Where Sc has a partly filled d or f shell, its levels are less sure, since r²SCAN misplaces such a shell. No run was made at a charge of 0, so a deeper state there isn't ruled out. No run was made at a negative charge, since the search stops where PBEsol shows no level of the defect's own for more electrons, so such a state isn't ruled out.", "The remaining notes are on the crystal's structure and ground state.", "In r²SCAN, a gap as narrow as this crystal's is often half the real one, or less."]}, "run_times": {"this_property": ["Our DFT code, r²SCAN single point (12 atoms, 4×4×4 k-mesh): 7 s on 4 vCPUs (Intel Xeon 6975P-C).", "Our DFT code, HSE06 single point with band energies (12 atoms, 5×5×5 k-mesh, bands at 2 k-points): 1.9 min on 16 vCPUs (Intel Xeon).", "Our DFT code, r²SCAN single point with band energies (12 atoms, 135 k-points, bands at 4 k-points): 12 s on 4 vCPUs (Intel Xeon 6975P-C).", "Our DFT code, r²SCAN DFPT Γ-point phonons, permittivity and Born charges with their ground state (12 atoms, 180 k-points, 8×8×8 k-mesh for the density and further k-points of its own for the field's response): 1.9 min on 16 vCPUs (AMD EPYC).", "pydefect, finite-size charge corrections, 7 runs: 1 to 3 s each on 4 vCPUs (AMD EPYC), summing to 15 s.", "Our DFT code, r²SCAN single point, 2 runs (1 k-point): 20 s (72 atoms) and 30 s (73 atoms, charged cell) on 4 vCPUs (Intel Xeon).", "Its runs, timed or not, include those on the perfect crystal, and any on an element, but not those behind its hull of competing phases."]}}